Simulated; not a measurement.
{"formula": "Zr(PO4)F", "space_group": "C2/c", "property": "point defect", "of": {"defect": "F vacancy"}, "method": {"name": "r²SCAN supercell at one k-point, searched from several starting structures in PBEsol, corrected for its size, and set against HSE06's band edges", "program": "VASP 6.6.1, with our DFT code for the band edges and the permittivity, and pydefect 0.10.1 for the correction", "known_error": "Seven anion vacancies' levels were 0.6 eV from measured ones on average; formation energies were 0.5 eV off for Schottky and Frenkel pairs, nearly all in halides, and a like calculation of neutral oxygen vacancies was 0.8 eV off."}, "notes": ["Charges from +1 to −3 were calculated, in a supercell of 70 atoms whose images lie 10.7 Å apart. There, at one mean-value k-point, away from Γ, VASP relaxed twelve defect structures with PBEsol, and then, with r²SCAN, the best at each charge that the defect held. A relaxation stops, often at its first step in the second functional, once it is predicted to gain under 4 meV more in the first or 8 meV in the second, and that gain is counted. One that runs out of steps may have up to 50 meV left. The size correction (after Kumagai and Oba) uses a static permittivity of 7.9 to 10.6 by axis.", "The remaining notes are on the crystal's structure and ground state.", "The gap in r²SCAN is typically 20 to 30% too narrow, by our tests."], "caution": "Some of these results are doubtful; see the notes after them.", "values": {"host_band_gap_eV": 6.13, "stable_charges": [1, 0, -1], "further_charges_may_be_stable": true, "transition_levels": [{"charges": "+1/0", "above_valence_band_eV": 4.39, "below_conduction_band_eV": 1.75}, {"charges": "0/-1", "above_valence_band_eV": 4.96, "below_conduction_band_eV": 1.17}], "formation_energy_with_fermi_level_at_valence_band_top_eV": {"+1": -1.45, "0": 2.94, "-1": 7.9, "-2": 14.13}, "formation_energy_with_fermi_level_in_mid_gap_eV": 1.62, "growth_for_these_energies": {"favours_the_defect": "most", "chemical_potentials_from_elements_at_0_K_eV": {"F": -3.87}, "in_equilibrium_with": ["the phases into which the crystal would decompose, in its place", "elemental P", "solid ZrF₄ from the Materials Project", "solid ZrP₂O₇ (structure by analogy)", "solid Zr₂O(PO₄)₂ from the Materials Project"]}, "opposite_growth": {"chemical_potentials_from_elements_at_0_K_eV": {"F": -2.72}, "in_equilibrium_with": ["the phases into which the crystal would decompose, in its place", "O₂ gas at 1000 K and 1 bar", "solid ZrF₄ from the Materials Project", "solid ZrP₂O₇ (structure by analogy)", "solid Zr₂O(PO₄)₂ from the Materials Project"], "adds_to_formation_energy_eV": 1.15}, "unpaired_electrons": {"+1": 0, "0": 1, "-1": 0}, "capture_of_a_carrier": {"charge_before": 0, "captures": "hole", "zero_phonon_line_eV": 4.39, "relaxation_energy_eV": 2.0, "mean_phonon_energy_meV": 51, "huang_rhys_factor": 39.1, "classical_barrier_to_nonradiative_capture_eV": 0.71, "emission_peak_if_radiative_eV": 2.38, "emission_width_at_300_K_eV": 0.87}}, "structure": {"cell": {"a": 7.717, "b": 7.373, "c": 7.715, "beta": 117.81}, "sites": [["Zr", "4c", 0.25, 0.25, 0], ["P", "4e", 0, 0.1303, 0.25], ["O", "8f", 0.0978, 0.2494, 0.1585], ["O", "8f", 0.1553, 0.0084, 0.408], ["F", "4e", 0, 0.6632, 0.25]], "relaxed_in": "r²SCAN", "starting_structure": "a guess, made by putting other elements into another crystal's structure, and relaxing or resizing it with learned potentials"}, "ground_state": {"method": "r²SCAN", "program": "our DFT code", "energy_above_hull_meV_per_atom": 7, "magnetic_order": "none"}, "notes_on_the_results": {"notes": ["Aligned by the mean electrostatic potential, HSE06's valence-band top lies 0.80 eV below r²SCAN's, and its conduction-band bottom 0.42 eV above r²SCAN's, whose gap is 4.91 eV with the supercell's settings. Unless it is said below, a deep level stays put while those edges move, so its depth changes by that edge's shift.", "At a charge of +1, its 2 nearest Zr (at first 2.09 Å away) move about 0.35 Å outwards. At a charge of 0, with one unpaired electron and 88% of the atoms' spin on two Zr, its 2 nearest Zr (at first 2.09 Å away) move about 0.1 Å inwards. At a charge of −1, its 2 nearest Zr (at first 2.09 Å away) move about 0.3 Å inwards.", "These energies put the crystal 7 meV per atom above its competing phases of other formulas, which is within the functional's error, so it is taken as level with them, which narrows the chemical potentials' range or fixes them.", "At a charge of 0 the defect can capture a hole from the valence-band top, which frees 4.39 eV. The atoms then move, by 7.0 amu^½ Å in mass-weighted distance, and give 2.00 eV to phonons, so the emission peaks at 2.38 eV. Of that relaxation, 0.50 eV is the correction for the cell's size, mostly for the ions' polarisation beyond it. The motion and its forces are only those within the cell. By the forces that set off that motion, the phonons' mean energy is 51 meV, and so the Huang–Rhys factor is 39. That makes the band 0.75 eV wide at half its height in the cold, and 0.87 eV at 300 K. The two states' parabolas cross 0.71 eV up, which is the classical barrier to capture without light. Any error in HSE06's gap passes into these energies. Stiff modes rule the phonons' mean energy, so the Huang–Rhys factor is a lower bound. The hole is taken from its band's edge, though by this method it first traps itself in this crystal, by 0.98 eV, which would lower the zero-phonon line by as much. In our tests in GaN, this method's emission peaks were 0.15 to 0.9 eV too low.", "With the Fermi level at the conduction-band bottom, O on F's site and a distant vacancy of O together cost 2.7 eV less, so there this vacancy may turn into such a pair.", "With the Fermi level at the valence-band top, the formation energy is 21.45 eV at a charge of −3. By these runs that charge is never stable, and in a larger cell the defect may not keep it.", "F₂ and O₂ are taken as no richer than at 1000 K and 1 bar, and all else is at 0 K. With the Fermi level less than 1.45 eV above the valence-band top its energy is below zero, so it would form until it had pushed the Fermi level back.", "HSE06 often makes so wide a gap too narrow, by a few tenths of an eV or, in the widest, by over 2 eV, so levels may lie further from one edge or both than is given, and one just inside the true gap may be missed. The edges' error also passes into the formation energies of charged states, and of those with a shallow or localised carrier."]}, "run_times": {"this_property": ["Our DFT code, r²SCAN single point (14 atoms, 45 k-points): 8 s on 4 vCPUs (Intel Xeon).", "Our DFT code, HSE06 single point with band energies (14 atoms, 45 k-points, bands at 5 k-points): 53 s on 16 vCPUs (Intel Xeon).", "Our DFT code, r²SCAN single point with band energies (14 atoms, 96 k-points, bands at 4 k-points): 11 s on 4 vCPUs (Intel Xeon).", "Our DFT code, r²SCAN DFPT Γ-point phonons, permittivity and Born charges with their ground state (14 atoms, 45 k-points, further k-points of its own for the field's response): 35 s on 16 vCPUs (Intel Xeon).", "pydefect, finite-size charge corrections, 15 runs: 2 to 3 s each on 4 vCPUs (AMD EPYC), summing to 35 s.", "Its runs, timed or not, include those on the perfect crystal, and any on an element, but not those behind its hull of competing phases."]}}